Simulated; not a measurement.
{"material": "amorphous SiO₂/largely crystalline HfO₂ with an oxide layer of 75% Al and 25% W", "family": "dipole layers between amorphous silica and largely crystalline hafnia", "design": {"dopant": "W", "codopant": "Al", "share": 75}, "added_cations_1e14_per_cm2": {"Al": 5.44, "W": 1.81}, "method": "Learned potentials made this structure. NEP89 quenched the two films, and PET-MAD relaxed them, and then, with every mass set to 25 u, melted the middle of the stack at 5000 K, held it at 3200 K for 4.5 ps, cooled it to 1400 K in 9 ps and then to 100 K, and relaxed it. r²SCAN at 500 eV (PAW, Γ point, dipole correction) then relaxed it for up to 12 steps, towards 0.12 eV/Å. Atoms tagged 0 stayed where the potentials put them, and those tagged 2 moved as one body. The undoped stacks' and crystalline oxides' values were calculated beforehand in the DFT code, with the same PAW files. A threshold shift is the vacuum step of a blank, which is the same stack with a layer of HfO₂, less this stack's.", "check_against_measurements": "This method missed its check: for six elements, differences between mean shifts were 0.32 V off, where 0.25 was allowed and predicting no change gives 0.44. That supports a large change's direction, and not its size. The other quantities are unchecked. Measured with Al alone, in other stacks: +40 mV for each 10¹⁴/cm² (Suarez-Segovia et al., IEEE Electron Device Letters), and +0.12 V for 0.56 nm of its oxide (Zheng et al., IEEE Transactions on Electron Devices, 2022). No measured shift was compared for W.", "limits": "There is no silicon channel, gate metal or fixed charge, and the layer was put at the interface by hand. The potentials have no explicit long-range electrostatics. PET-MAD's energies favour large dipoles more than r²SCAN's do, so it probably exaggerates differences between layers. The slab's free faces can set its gap. The melt's height is fixed by an assumed volume for each oxide, which the added thickness mostly repeats.", "note": "This is one small glass. Its step scatters from glass to glass by 0.6 to 1.2 V, depending on the layer, so only the mean of many is a prediction. A state's shares are as the DFT code divides it among the atoms, and another division would give other shares.", "zero_of_the_shifts": "The blank only adds HfO₂ to HfO₂, which should shift nothing, yet its vacuum step lies 0.26 ± 0.05 V from that of the stack with no layer, for an unknown cause. So the zero of these shifts is unsure by about that much, and those from the blank were mostly more negative than the measured ones.", "threshold_shift_of_all_cells_V": {"mean": 0.065, "standard_error": 0.077, "cells": 125, "mean_from_the_stack_with_no_layer": 0.329}, "r2SCAN": {"vacuum_step_hafnia_less_silica_eV": -1.849, "slab_gap_eV": 3.329, "highest_filled_state_shares": {"O": 0.95, "Si": 0.02, "Hf": 0.01, "Al": 0.02, "W": 0.0}, "lowest_empty_state_shares": {"O": 0.39, "Si": 0.0, "Hf": 0.06, "Al": 0.02, "W": 0.54}, "threshold_shift_V": 0.899, "largest_force_left_eV_per_angstrom": 0.09, "dopants": {"Al": {"effective_coordination_number": 3.96, "oxygen_bond_angstrom": 1.778, "share_of_its_oxygens_on_Si": 0.33, "share_of_its_oxygens_on_Hf": 0.48}, "W": {"effective_coordination_number": 4.38, "oxygen_bond_angstrom": 1.829, "share_of_its_oxygens_on_Si": 0.2, "share_of_its_oxygens_on_Hf": 0.4}}, "Si_O_Si_bridges": 43, "oxygens_on_one_Si": 10, "O_O_bonds": 0}, "structure_from_the_learned_potentials": {"cell_angstrom": [10.5, 10.5, 29.0], "elements": "O O O O Si O O Si O O O Si O O Si O O Si O O O O O O O O O O Si O Si O Si O O Si O Si O O O O Si O Si O O Si O O Si Si Si O O Si O O O O O Si Si O Si Si O Si Si Si O O O O O O O O O O Hf Hf Hf Hf Hf O Hf O O Hf Hf O O O O O O O O Hf O O O Hf Hf O Hf O O Hf Hf O Hf O O Hf O O O O O O Hf O O Hf Hf Hf O O Hf Hf Hf O Hf O O O O O O O O O Al O O O Al O W O O Al O O O O Al O O Al Al O O O W", "tags": "01000010101100001000110010110110011101110110101010101000111111100011011021212121222121112212122222112212122111122221211112211211211122221111122111111111111111111111111", "positions_angstrom": [[1.927, 1.31, 7.726], [4.629, 7.081, 14.646], [3.949, 4.829, 5.955], [0.362, 1.265, 5.606], [1.901, 1.433, 6.094], [4.692, 8.739, 5.471], [5.906, 9.278, 14.118], [2.369, 4.428, 6.085], [9.497, 0.683, 11.611], [0.579, 6.617, 7.529], [0.644, 6.413, 11.806], [4.591, 8.45, 13.764], [9.398, 4.539, 7.306], [5.057, 4.369, 8.156], [8.849, 8.543, 6.151], [2.846, 0.21, 5.579], [1.049, 8.866, 12.451], [0.757, 1.27, 8.843], [10.086, 7.746, 5.43], [2.122, 8.178, 5.95], [6.921, 0.669, 11.475], [8.912, 4.994, 11.49], [7.41, 8.107, 5.518], [7.438, 3.297, 8.532], [5.428, 2.452, 10.009], [5.612, 6.641, 6.765], [4.866, 7.886, 9.584], [2.429, 7.848, 10.455], [5.364, 5.053, 6.725], [0.662, 3.878, 12.086], [5.479, 1.059, 10.865], [6.166, 9.104, 7.589], [8.04, 3.655, 7.054], [2.98, 3.281, 13.154], [0.202, 5.045, 9.629], [8.88, 8.153, 9.363], [9.86, 1.13, 8.038], [0.461, 1.052, 11.114], [4.551, 1.353, 12.169], [0.476, 2.338, 10.025], [2.357, 2.89, 5.532], [8.162, 9.381, 10.139], [7.65, 5.846, 10.993], [6.804, 4.389, 6.244], [1.448, 2.839, 13.018], [1.598, 4.3, 7.541], [0.668, 2.639, 14.377], [5.981, 8.136, 6.282], [5.478, 3.765, 12.921], [1.528, 5.65, 5.33], [4.447, 2.582, 13.276], [9.491, 1.085, 6.451], [6.059, 3.694, 9.252], [8.904, 10.156, 5.999], [3.611, 9.394, 7.777], [0.962, 7.053, 6.012], [4.28, 10.361, 18.098], [10.36, 8.092, 10.009], [8.056, 6.803, 9.766], [1.008, 0.046, 9.924], [6.458, 4.781, 10.424], [8.208, 10.196, 11.569], [3.947, 7.457, 10.865], [8.875, 8.168, 7.725], [4.966, 9.235, 8.668], [0.256, 5.11, 8.044], [6.752, 6.362, 12.215], [0.012, 5.043, 11.236], [3.306, 9.262, 6.178], [0.981, 7.843, 11.142], [5.055, 10.457, 9.74], [8.444, 2.309, 6.231], [2.481, 6.669, 23.608], [8.254, 3.892, 15.527], [2.477, 1.42, 23.61], [2.471, 0.754, 16.376], [5.978, 9.109, 23.666], [2.274, 3.25, 16.388], [4.226, 1.459, 21.656], [6.501, 8.395, 16.524], [9.479, 5.298, 22.136], [4.229, 2.712, 23.24], [0.73, 7.961, 23.238], [10.192, 7.241, 16.494], [7.728, 7.962, 23.238], [2.538, 0.451, 19.988], [0.809, 6.619, 19.517], [10.412, 8.047, 18.4], [7.728, 1.462, 21.655], [0.729, 2.711, 23.239], [0.677, 1.711, 19.606], [2.479, 9.11, 23.67], [8.336, 6.871, 15.082], [0.73, 4.183, 21.85], [0.725, 1.46, 21.654], [2.479, 3.861, 23.668], [9.478, 6.666, 23.608], [7.726, 6.711, 21.653], [5.733, 7.852, 19.714], [2.399, 9.592, 17.84], [5.977, 6.668, 23.608], [9.479, 3.857, 23.661], [2.406, 8.052, 19.321], [2.481, 0.048, 22.141], [9.358, 9.808, 18.202], [5.978, 1.419, 23.61], [5.979, 5.298, 22.137], [9.489, 2.794, 19.563], [9.475, 5.835, 20.051], [7.755, 6.7, 19.45], [5.614, 4.105, 18.218], [7.728, 9.435, 21.85], [5.979, 0.048, 22.14], [9.479, 9.106, 23.661], [5.979, 3.86, 23.665], [7.757, 1.863, 19.585], [4.227, 6.709, 21.651], [8.587, 6.161, 17.55], [1.01, 5.682, 17.688], [2.007, 3.017, 19.044], [6.028, 0.242, 19.916], [4.228, 4.182, 21.851], [4.228, 7.96, 23.238], [0.551, 10.436, 14.726], [4.6, 2.08, 14.805], [7.729, 2.712, 23.239], [5.95, 9.202, 18.325], [7.735, 8.8, 14.757], [4.229, 9.433, 21.851], [2.442, 5.561, 20.088], [4.337, 1.382, 19.508], [4.005, 6.774, 19.404], [9.48, 0.048, 22.138], [0.733, 9.434, 21.852], [2.479, 5.297, 22.138], [7.728, 4.184, 21.849], [7.906, 8.632, 18.95], [9.356, 0.28, 20.032], [6.115, 5.433, 19.717], [6.085, 5.537, 16.636], [10.071, 1.994, 16.71], [9.479, 1.416, 23.611], [0.728, 6.709, 21.654], [3.841, 5.105, 18.083], [3.648, 2.086, 16.232], [0.709, 0.168, 18.212], [4.393, 8.321, 12.172], [7.376, 3.138, 17.761], [5.249, 7.105, 16.263], [1.565, 8.518, 16.345], [8.329, 2.257, 16.344], [0.382, 7.418, 14.563], [3.171, 9.204, 14.24], [5.425, 5.201, 12.014], [9.2, 9.051, 16.282], [4.058, 5.908, 11.26], [4.55, 2.442, 17.702], [7.874, 0.731, 17.816], [1.126, 1.846, 15.823], [1.479, 1.37, 12.285], [7.784, 1.084, 15.195], [2.212, 4.308, 17.823], [7.772, 5.534, 16.087], [4.303, 7.801, 17.594], [5.882, 2.81, 19.822], [8.331, 9.283, 12.906], [1.351, 8.956, 14.321]]}, "structure_after_r2SCAN": {"cell_angstrom": [10.5, 10.5, 29.0], "elements": "O O O O Si O O Si O O O Si O O Si O O Si O O O O O O O O O O Si O Si O Si O O Si O Si O O O O Si O Si O O Si O O Si Si Si O O Si O O O O O Si Si O Si Si O Si Si Si O O O O O O O O O O Hf Hf Hf Hf Hf O Hf O O Hf Hf O O O O O O O O Hf O O O Hf Hf O Hf O O Hf Hf O Hf O O Hf O O O O O O Hf O O Hf Hf Hf O O Hf Hf Hf O Hf O O O O O O O O O Al O O O Al O W O O Al O O O O Al O O Al Al O O O W", "tags": "01000010101100001000110010110110011101110110101010101000111111100011011021212121222121112212122222112212122111122221211112211211211122221111122111111111111111111111111", "positions_angstrom": [[1.927, 1.31, 7.726], [4.43, 7.096, 14.409], [3.949, 4.829, 5.955], [0.362, 1.265, 5.606], [1.901, 1.433, 6.094], [4.692, 8.739, 5.471], [5.705, 9.335, 13.944], [2.369, 4.428, 6.085], [9.457, 0.677, 11.567], [0.579, 6.617, 7.529], [0.568, 6.517, 11.778], [4.377, 8.519, 13.616], [9.398, 4.539, 7.306], [5.057, 4.369, 8.156], [8.849, 8.543, 6.151], [2.846, 0.21, 5.579], [1.002, 8.977, 12.324], [0.757, 1.27, 8.843], [10.086, 7.746, 5.43], [2.122, 8.178, 5.95], [6.875, 0.756, 11.45], [8.871, 5.064, 11.512], [7.41, 8.107, 5.518], [7.438, 3.297, 8.532], [5.379, 2.469, 9.976], [5.612, 6.641, 6.765], [4.837, 7.865, 9.541], [2.329, 7.808, 10.299], [5.364, 5.053, 6.725], [0.716, 3.984, 11.977], [5.422, 1.09, 10.841], [6.166, 9.104, 7.589], [8.04, 3.655, 7.054], [2.876, 3.277, 13.225], [0.144, 5.095, 9.619], [8.796, 8.201, 9.341], [9.86, 1.13, 8.038], [0.426, 1.056, 11.092], [4.466, 1.391, 12.124], [0.439, 2.342, 10.009], [2.357, 2.89, 5.532], [8.058, 9.468, 10.028], [7.591, 5.884, 11.008], [6.804, 4.389, 6.244], [1.344, 2.9, 12.954], [1.598, 4.3, 7.541], [0.384, 2.727, 14.199], [5.981, 8.136, 6.282], [5.364, 3.8, 12.903], [1.528, 5.65, 5.33], [4.356, 2.595, 13.248], [9.491, 1.085, 6.451], [6.057, 3.702, 9.248], [8.904, 10.156, 5.999], [3.611, 9.394, 7.777], [0.962, 7.053, 6.012], [3.989, 10.359, 17.884], [10.268, 8.181, 9.98], [7.979, 6.864, 9.796], [1.02, 0.054, 9.924], [6.43, 4.788, 10.434], [8.134, 10.248, 11.47], [3.84, 7.46, 10.764], [8.875, 8.168, 7.725], [4.966, 9.235, 8.668], [0.256, 5.11, 8.044], [6.662, 6.396, 12.216], [-0.037, 5.137, 11.216], [3.306, 9.262, 6.178], [0.92, 7.914, 11.057], [5.036, 10.451, 9.744], [8.444, 2.309, 6.231], [2.145, 6.718, 23.353], [7.964, 3.883, 15.299], [2.141, 1.469, 23.356], [2.189, 0.793, 16.205], [5.642, 9.158, 23.412], [1.996, 3.274, 16.132], [3.89, 1.508, 21.402], [6.249, 8.343, 16.304], [9.143, 5.347, 21.882], [3.893, 2.762, 22.986], [0.394, 8.01, 22.983], [9.93, 7.229, 16.252], [7.392, 8.011, 22.983], [2.207, 0.5, 19.708], [0.486, 6.642, 19.266], [10.104, 8.075, 18.163], [7.392, 1.511, 21.401], [0.393, 2.76, 22.984], [0.293, 1.78, 19.344], [2.143, 9.159, 23.415], [8.142, 6.811, 14.885], [0.394, 4.232, 21.595], [0.389, 1.51, 21.4], [2.143, 3.91, 23.413], [9.141, 6.715, 23.354], [7.39, 6.761, 21.399], [5.417, 7.881, 19.486], [2.079, 9.672, 17.69], [5.641, 6.718, 23.354], [9.143, 3.906, 23.407], [2.099, 8.075, 19.079], [2.145, 0.097, 21.887], [9.038, 9.814, 17.951], [5.642, 1.469, 23.356], [5.642, 5.347, 21.883], [9.103, 2.841, 19.344], [9.156, 5.874, 19.814], [7.43, 6.717, 19.201], [5.293, 4.118, 17.991], [7.392, 9.484, 21.596], [5.643, 0.098, 21.886], [9.143, 9.155, 23.407], [5.643, 3.909, 23.41], [7.408, 1.869, 19.327], [3.89, 6.759, 21.397], [8.28, 6.167, 17.342], [0.697, 5.745, 17.392], [1.529, 3.13, 18.755], [5.738, 0.261, 19.672], [3.892, 4.232, 21.596], [3.892, 8.009, 22.984], [0.324, 10.554, 14.576], [4.516, 2.068, 14.772], [7.393, 2.762, 22.984], [5.65, 9.195, 18.069], [7.515, 8.732, 14.531], [3.893, 9.482, 21.597], [2.116, 5.595, 19.834], [4.05, 1.382, 19.281], [3.696, 6.79, 19.149], [9.144, 0.097, 21.884], [0.396, 9.483, 21.597], [2.143, 5.347, 21.883], [7.392, 4.234, 21.595], [7.598, 8.644, 18.72], [9.012, 0.318, 19.774], [5.777, 5.458, 19.474], [5.807, 5.514, 16.409], [9.767, 2.026, 16.505], [9.143, 1.465, 23.356], [0.392, 6.758, 21.399], [3.516, 5.128, 17.824], [3.359, 2.112, 16.043], [0.364, 0.211, 17.973], [4.171, 8.412, 12.033], [7.004, 3.103, 17.494], [4.985, 7.077, 16.044], [1.294, 8.568, 16.17], [8.026, 2.24, 16.088], [0.112, 7.558, 14.341], [2.987, 9.259, 14.17], [5.343, 5.233, 11.988], [8.916, 9.061, 16.042], [3.987, 5.932, 11.215], [4.167, 2.481, 17.554], [7.55, 0.728, 17.534], [0.816, 1.828, 15.598], [1.431, 1.416, 12.262], [7.569, 1.082, 14.9], [1.886, 4.355, 17.526], [7.502, 5.506, 15.883], [4.039, 7.784, 17.356], [5.561, 2.838, 19.612], [8.206, 9.251, 12.745], [1.147, 9.062, 14.214]]}, "run_times": ["melt and quench of 2 cells with the learned potential PET-MAD, 64 runs (167 atoms): 2,477 to 5,431 s each on 4 vCPUs (AMD EPYC, Intel Xeon).", "r²SCAN relaxation, 128 runs (167 atoms): 90 to 1,024 s each on 16 vCPUs (AMD EPYC, Intel Xeon).", "HSE06 single point, 4 runs (167 atoms): 403 to 511 s each on 16 vCPUs (AMD EPYC)."]}